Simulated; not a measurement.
{"formula": "BaLa2TiO5", "space_group": "Immm", "property": "magnetic ground state among collinear orders", "method": {"name": "r²SCAN+U (U = 1.4 eV on Ti)", "program": "dft", "known_error": "On oxides and halides with a U in our tests, it told rightly whether a magnet has a net moment or is an antiferromagnet in 158 of 184, missed measured ordered moments by 0.3 μB on average, and gave an order to 10 of 11 that really have none. Its competing phases and elements may have used any of our builds. Put on one zero, their energies agreed within 0.13 meV per atom in nine of ten, but about one magnetic run in fifty ended in another state."}, "notes": ["The moments are spins alone, and a site's is that within a sphere whose radius is about 0.4 of its atom's shortest bond.", "A U can give moments to a compound with one d electron that really has none, as it does the metal SrVO₃, and VO₂, whose ions really pair."], "caution": "Some of these results are doubtful; see the notes after them.", "values": {"magnetic_order": "antiferromagnetic", "kind_of_order_is_decided_in_this_method": true, "net_moment_μB_per_formula_unit": 0.0, "site_moments_μB": {"Ba": [0.08, -0.08], "Ti": [0.6, -0.6]}, "list_of_orders": [{"order": "the ground state's order (spins opposed in all of the Ti–Ti pairs at 4.02 Å, all at 6.07 Å and half at 6.83 Å)", "energy_meV_per_magnetic_atom": -122}, {"order": "spins opposed in none of the Ti–Ti pairs at 4.02 Å, none at 6.07 Å and all at 6.83 Å", "energy_meV_per_magnetic_atom": -89}, {"order": "spins opposed in all of the Ti–Ti pairs at 4.02 Å, none at 6.07 Å and half at 6.83 Å", "energy_meV_per_magnetic_atom": -54}, {"order": "spins opposed in none of the Ti–Ti pairs at 4.02 Å, all at 6.07 Å and half at 6.83 Å", "energy_meV_per_magnetic_atom": -4.2}, {"order": "parallel spins", "energy_meV_per_magnetic_atom": 0}]}, "structure": {"cell": {"a": 4.016, "b": 6.085, "c": 11.538}, "sites": [["Ba", "2a", 0, 0, 0], ["La", "4j", 0.5, 0, 0.2878], ["Ti", "2c", 0.5, 0.5, 0], ["O", "2d", 0.5, 0, 0.5], ["O", "8l", 0, 0.2321, 0.3679]], "relaxed_in": "r²SCAN+U (U = 1.4 eV on Ti)", "starting_structure": "a calculated one from the Open Quantum Materials Database"}, "ground_state": {"method": "r²SCAN+U", "program": "dft", "energy_above_hull_meV_per_atom": 42}, "notes_on_the_results": {"notes": ["By their coarse meshes of k-points, the list's energies can be several meV off.", "The lowest calculated mixture of competing phases rests on the fitted energy of Ti, with which that metal's compounds are usually off by 0.1 eV for each of its atoms, and seldom by over 0.3. Alloys and other metal-rich compounds of Ti are left out in r²SCAN+U, and one of them might lower the mixture.", "Spins are opposed in all of the Ti–Ti pairs at 4.02 Å. The spins form alternating (110) layers, 3.4 Å apart. The pairs that O bridges at over 140° are Ti–O–Ti at 4.02 Å (180°), all opposed.", "This is the lowest state found from six collinear starts. The list's distances and energies, per Ti, are from rougher runs with fewer k-points, on the structure relaxed from parallel spins. With the two compared states relaxed and with the full k-points, this state lies 118 meV per Ti below parallel spins. The list leaves out the state without moments, which lies at +220.", "The electrons with a U may settle in several states, and this is the lowest that a search found in this cell.", "The crystal comes out as a metal with its U, which suits insulators: a U favours moments, and an order of charges or orbitals that would open a gap can be missed."]}}